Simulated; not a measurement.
{"formula": "V6Mo5Pt", "space_group": "Immm", "property": "Bader charges", "method": {"name": "r²SCAN, with Bader's analysis of the density", "program": "our DFT code", "known_error": "In our tests on over 100 crystals, our DFT code's and VASP's mean charges of an element differed by 0.01 e in the median, and by about 0.3 e at most, in perchlorates, where our DFT code's match a calculation with all the electrons."}, "notes": ["Sites are numbered by element in the order of the structure's list, and are given only where an element's atoms differ by 0.05 e or more.", "A Bader charge is not an oxidation state: in a salt it's usually smaller, and in an alloy it also counts how the atoms share the space.", "Our own script averages the atoms' charges, and gives any maximum of the density on a bond between two like atoms of a non-metal or metalloid to those atoms.", "Electrons between the atoms, as in an electride, count as an atom's unless the density has a maximum there.", "The values leave out spin–orbit coupling."], "values": {"mean_charges_e": {"V": 0.77, "Mo": -0.55, "Pt": -1.87}, "charges_of_unlike_sites_e": {"V1": 0.81, "V2": 0.75, "Mo1": -0.51, "Mo2": -0.64, "Mo3": -0.48}, "mean_basin_volumes_Å3": {"V": 10.4, "Mo": 17.4, "Pt": 21.4}}, "structure": {"cell": {"a": 4.317, "b": 6.096, "c": 12.977}, "sites": [["V", "4g", 0, 0.2405, 0], ["V", "8l", 0, 0.2541, 0.3307], ["Mo", "2b", 0, 0.5, 0.5], ["Mo", "4i", 0, 0, 0.1676], ["Mo", "4j", 0.5, 0, 0.3373], ["Pt", "2c", 0.5, 0.5, 0]], "relaxed_in": "r²SCAN", "starting_structure": "a calculated one from the Alexandria database"}, "ground_state": {"method": "r²SCAN", "program": "our DFT code", "energy_above_hull_meV_per_atom": 4, "magnetic_order": "none"}, "run_times": {"this_property": ["Our DFT code, r²SCAN single point with Bader charges (12 atoms, 540 k-points): 20 s on 16 vCPUs (AMD EPYC)."]}}